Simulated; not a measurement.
{"title": "The residual resistivity of CuAl2 (θ phase) with B between the sites (begun at the place that a DFT search chose), 6.2 for each 100 of all its sites", "composition, at.%": {"Cu": 31.4, "Al": 62.8, "B": 5.8}, "the perfect crystal": "CuAl2 (θ phase), I4/mcm (140)", "series": ["The residual resistivity of CuAl2 (θ phase) with B between the sites (begun at the place that a DFT search chose)", "The residual resistivity of CuAl2 (θ phase) with defects, about 6 for each 100 of all the crystal's sites", "The residual resistivity of conductors with B between the sites, about 6 for each 100 of all the crystal's sites"], "method": "The Kubo–Greenwood formula, summed by our own script on the levels and velocities of plane-wave PAW DFT in VASP 6.6.1, in r²SCAN, PBEsol and LDA, all on structures that PBEsol relaxed at 520 eV on 2×2×2 k-points. Each method has one self-consistent run on each cell, on 8 other inequivalent k-points, at 400 eV, with a Gaussian smearing of 0.1 eV and the PBE PAW datasets B, Al and Cu. The runs have no spin, and no moments were tried. A periodic cell conducts perfectly by itself, so each one's conductivity, as a mean over directions, was summed with an added scattering rate η of 0.1 to 0.5 eV (a Lorentzian's half width), and fitted to 1/(ρ + aη) + cη. The result is the cells' mean ρ, and the extrapolation is our own. The atoms are at rest, so it leaves out phonons, as well as grain boundaries, surfaces, spin–orbit coupling and localisation beyond the cell.", "structures found by": "Three supercells of different shapes each had 70 Cu and 140 Al sites. In each, 13 B atoms were put at random, but at least 2.45 Å apart, on images of one place. That place is the lowest that our other runs' first search by DFT found for a lone one, as the learned potential PET-MAD then relaxed it. The potential's own search chose another. Each cell was shaken and relaxed on PET-MAD, and PBEsol then relaxed its atoms and its cell. The disorder is frozen in, and wasn't annealed. We didn't calculate whether the crystal would hold so much, or would hold it in this form, so a real film may instead have other defects, clusters or a second phase.", "our tests": "We compared about 680 of our results with about 3 defects for each 100 sites, in PBEsol, with the dilute limit by another method and program, which they needn't match exactly. In hosts with ample carriers, about 530 defects with no spin gave a median of 0.99 times that limit, with four fifths between 0.78 and 1.22 times, and all between 0.3 and 2.5. Another 70 weak scatterers, whose limit is under 5 µΩ·cm, gave 0.8 to 2.3 times, and 34 that were run with spin 0.2 to 1.9. In semimetals and other hosts with few carriers, 46 gave 0.1 to 3.3 times. That leaves out the cases that we call unresolved and ten whose guests lay in another place, and no larger amount was compared. The functionals share these errors, so their spread is no bound on them.", "lab check": "This method narrowly passed its lab check on crystals. r²SCAN (or PBEsol, for three with moments) was off by a factor of 1.32 on average, where our limit for passing is 1.35, against the measured residual resistivities of 21 crystals with 2 to 26% of vacancies or solutes. It gave 0.6 to 1.3 times the measured value, but 3.5 times for one nitride whose perfect crystal is unstable. It put in the right order all ten pairs that differ only in amount, and whose measured values differ by over 20%. None had interstitials or exchanged atoms, and none was of NiAl, TiN, Ru, Mo, Rh or Ir.", "doubts": ["Some of these results are doubtful; see the notes after them."], "results": {"r²SCAN": {"the residual resistivity, in µΩ·cm": 40.8, "the same from each cell alone, µΩ·cm": [40.4, 42.7, 39.3], "the same from η of 0.2 to 0.6 eV, µΩ·cm": 42.5, "the same for the perfect crystal, which should give zero, µΩ·cm": 0.8, "states at the Fermi level, per eV and atom": 0.26, "the perfect crystal's states there": 0.29}, "PBEsol": {"the residual resistivity, in µΩ·cm": 38.1, "the same from each cell alone, µΩ·cm": [37.2, 40.3, 36.9], "the same from η of 0.2 to 0.6 eV, µΩ·cm": 39.8, "the same for the perfect crystal, which should give zero, µΩ·cm": 0.7, "states at the Fermi level, per eV and atom": 0.27, "the perfect crystal's states there": 0.31}, "LDA": {"the residual resistivity, in µΩ·cm": 37.8, "the same from each cell alone, µΩ·cm": [36.8, 40.1, 36.6], "the same from η of 0.2 to 0.6 eV, µΩ·cm": 39.5, "the same for the perfect crystal, which should give zero, µΩ·cm": 0.7, "states at the Fermi level, per eV and atom": 0.27, "the perfect crystal's states there": 0.31}}, "the methods' range, as % of their mean": 8, "the resistivity over the number of defects for each 100 of all the sites, µΩ·cm": {"r²SCAN": 6.6, "PBEsol": 6.2, "LDA": 6.1}, "each element's rough share of the states at the Fermi level within the atoms' spheres, in r²SCAN, %": {"Cu": 53, "Al": 40, "B": 7}, "cells with as many guests that began elsewhere (each has its own random arrangements)": {"begun at the place that a learned potential chose": {"r²SCAN": {"their mean energy over these cells', eV for each guest": 0.25, "the residual resistivity, in µΩ·cm": 34.5}, "PBEsol": {"their mean energy over these cells', eV for each guest": 0.24, "the residual resistivity, in µΩ·cm": 32.3}, "LDA": {"their mean energy over these cells', eV for each guest": 0.26, "the residual resistivity, in µΩ·cm": 32.0}}}, "the relaxed cells, in PBEsol": {"density, g/cm³": 4.43, "the perfect crystal's density, g/cm³": 4.5, "swelling over the perfect crystal with as many sites, % by volume (unsure by 0.5 points or more)": 3.2, "a guest's mean number of host atoms within 1.25 times its distance from the second nearest": {"Al": 5.1, "Cu": 1.9}, "the largest principal strain of any cell against the perfect crystal, at equal volumes, % (unsure by up to 2 points)": 3.7, "rms move of the atoms from their sites, Å": 0.23, "shortest and typical distance from an atom of the first element to the nearest of the second, Å": {"B–B": [3.17, 3.76], "B–Cu": [2.16, 2.27], "B–Al": [2.0, 2.05], "Cu–Cu": [2.39, 2.48], "Cu–Al": [2.33, 2.49], "Al–Al": [2.53, 2.72]}}, "the first cell": {"vectors, Å": [[-12.009, -5.976, 5.039], [-6.023, 11.983, -5.049], [-2.979, -8.913, -12.483]], "atoms, Å": [["B", -8.23, -0.61, 1.59], ["B", -9.18, 0.87, -11.11], ["B", -11.88, -3.74, 1.35], ["B", -11.38, -3.53, -3.89], ["B", -11.4, 2.49, -3.86], ["B", -12.04, 2.18, -13.67], ["B", -6.64, 3.63, -6.14], ["B", -9.4, -5.35, -1.2], ["B", -8.32, 0.72, -14.16], ["B", -9.54, 0.6, -1.38], ["B", -5.39, -8.17, -11.53], ["B", -6.49, -2.4, -13.86], ["B", -14.46, 0.65, -11.15], ["Al", -17.1, -2.03, -9.97], ["Al", -15.95, -6.89, -7.44], ["Al", -16.08, -4.98, -10.01], ["Al", -16.96, -4.0, -7.44], ["Al", -13.9, 1.15, -13.07], ["Al", -13.04, -3.9, -9.93], ["Al", -12.91, -2.05, -12.5], ["Al", -14.16, -1.03, -9.81], ["Al", -4.94, -8.08, -9.5], ["Al", -9.6, -0.62, -12.73], ["Al", -10.18, 1.12, -15.09], ["Al", -10.94, 1.91, -11.95], ["Al", -14.07, -4.98, -7.49], ["Al", -12.96, -9.85, -4.92], ["Al", -12.99, -7.96, -7.44], ["Al", -14.04, -6.88, -5.01], ["Al", -11.13, -2.0, -9.98], ["Al", -9.93, -6.9, -7.4], ["Al", -9.99, -4.87, -9.97], ["Al", -11.03, -3.89, -7.55], ["Al", -7.54, 1.31, -12.35], ["Al", -6.99, -3.98, -9.97], ["Al", -6.93, -1.99, -11.89], ["Al", -8.19, -0.71, -9.91], ["Al", -8.05, -4.97, -7.53], ["Al", -13.03, 2.01, -9.87], ["Al", -6.92, -8.03, -7.5], ["Al", -8.04, -6.95, -5.02], ["Al", -5.03, -2.0, -9.9], ["Al", -9.91, 5.09, -12.43], ["Al", -3.97, -5.0, -10.01], ["Al", -5.04, -3.93, -7.52], ["Al", -11.0, -7.94, -5.0], ["Al", -16.01, -0.93, -7.49], ["Al", -16.09, 1.08, -9.83], ["Al", -17.08, 2.14, -7.47], ["Al", -14.12, 1.02, -7.44], ["Al", -13.08, -3.91, -5.15], ["Al", -13.03, -2.05, -7.43], ["Al", -14.07, -0.85, -4.95], ["Al", -11.09, 4.0, -10.01], ["Al", -10.03, -0.94, -7.48], ["Al", -10.3, 1.01, -9.43], ["Al", -11.08, 2.19, -7.28], ["Al", -2.03, -4.97, -7.54], ["Al", -6.97, 2.09, -9.84], ["Al", -18.91, -1.96, -7.48], ["Al", -8.11, 5.21, -10.24], ["Al", -11.02, -1.84, -5.14], ["Al", -10.01, -6.94, -2.56], ["Al", -9.95, -4.98, -5.11], ["Al", -11.0, -4.04, -1.96], ["Al", -8.11, 0.99, -7.44], ["Al", -7.01, -3.92, -5.08], ["Al", -6.96, -1.99, -7.55], ["Al", -8.07, -0.93, -5.06], ["Al", -17.06, -1.93, -4.99], ["Al", -4.0, -0.94, -7.48], ["Al", -15.96, -4.94, -4.88], ["Al", -5.19, 2.23, -7.41], ["Al", -5.05, -2.04, -5.07], ["Al", -9.96, 5.14, -7.56], ["Al", -4.02, -4.95, -5.03], ["Al", -5.0, -3.95, -2.53], ["Al", -14.12, -5.05, -2.63], ["Al", -19.01, 2.11, -5.07], ["Al", -12.99, -7.95, -2.58], ["Al", -2.03, -0.97, -5.05], ["Al", -17.09, 4.0, -4.97], ["Al", -15.95, -0.85, -2.56], ["Al", -15.98, 1.07, -5.04], ["Al", -17.03, 2.07, -2.54], ["Al", -7.88, -4.91, -2.64], ["Al", -13.1, 2.08, -5.11], ["Al", -12.98, 4.03, -7.52], ["Al", -14.13, 5.21, -5.09], ["Al", -14.02, 0.98, -2.53], ["Al", -13.19, -4.12, -0.23], ["Al", -12.83, -2.09, -2.64], ["Al", -14.01, -0.93, -0.06], ["Al", -10.92, 4.18, -5.12], ["Al", -9.99, -1.05, -2.65], ["Al", -9.97, 1.05, -5.03], ["Al", -11.06, 2.05, -1.88], ["Al", -8.01, 7.02, -7.63], ["Al", -7.06, 1.95, -4.93], ["Al", -7.12, 4.2, -8.04], ["Al", -8.07, 5.07, -4.91], ["Al", -11.05, -2.11, 0.1], ["Al", -15.94, 5.08, -2.49], ["Al", -9.93, -4.77, 0.73], ["Al", -10.92, -3.86, 3.17], ["Al", -7.86, 1.08, -2.6], ["Al", -6.9, -3.89, 0.09], ["Al", -6.93, -2.1, -2.66], ["Al", -8.08, -0.88, -0.5], ["Al", -4.9, 4.04, -5.02], ["Al", -3.9, -0.92, -2.61], ["Al", -3.96, 0.98, -5.1], ["Al", -5.04, 2.07, -2.63], ["Al", -1.96, 1.02, -2.58], ["Al", -6.99, 7.95, -5.12], ["Al", -0.93, -2.02, -2.59], ["Al", -2.0, -1.06, -0.19], ["Al", -13.95, 7.1, -2.41], ["Al", -12.98, 1.97, -0.03], ["Al", -12.87, 3.94, -2.71], ["Al", -17.0, -3.92, -12.59], ["Al", -5.02, -2.05, -0.13], ["Al", -9.92, 5.07, -2.4], ["Al", -9.99, 7.0, -5.09], ["Al", -10.94, 7.98, -2.56], ["Al", -13.99, -4.92, -12.42], ["Al", -12.93, -9.85, -9.61], ["Al", -9.78, 0.8, 0.66], ["Al", -14.12, -6.82, -9.88], ["Al", -7.97, 6.97, -2.48], ["Al", -6.88, 2.14, 0.02], ["Al", -7.0, 3.99, -2.45], ["Al", -10.96, -3.91, -12.5], ["Al", -17.04, 3.9, -0.16], ["Al", -4.0, 4.92, -2.67], ["Al", -15.97, 0.96, -0.17], ["Al", -7.93, -1.01, -15.29], ["Al", -10.9, -7.69, -9.83], ["Al", -15.83, -0.79, -12.3], ["Al", -9.82, -10.94, -9.85], ["Al", -11.01, -9.84, -7.34], ["Al", -7.97, -4.92, -12.49], ["Al", -6.88, -9.61, -10.54], ["Al", -4.14, 1.08, -0.24], ["Al", -8.08, -6.79, -10.0], ["Al", -16.92, -7.91, -10.16], ["Al", -3.97, -6.84, -12.57], ["Al", -12.95, -2.1, 2.46], ["Al", -5.09, -3.88, -12.62], ["Al", -14.02, -10.96, -7.27], ["Al", -18.92, -3.97, -10.23], ["Al", -18.93, -2.06, -12.29], ["Al", -20.07, -0.94, -9.94], ["Cu", -18.1, -6.14, -8.72], ["Cu", -5.86, 0.05, -11.12], ["Cu", -15.04, -2.96, -11.24], ["Cu", -15.08, -3.0, -8.72], ["Cu", -11.87, 0.0, -13.7], ["Cu", -12.3, -0.06, -11.13], ["Cu", -15.04, -8.94, -6.22], ["Cu", -15.02, -8.93, -3.74], ["Cu", -12.04, -5.89, -8.69], ["Cu", -12.0, -5.96, -6.27], ["Cu", -9.08, -2.84, -11.23], ["Cu", -9.01, -2.88, -8.79], ["Cu", -8.92, -9.08, -6.21], ["Cu", -15.02, 3.09, -8.72], ["Cu", -5.98, -5.96, -8.73], ["Cu", -6.03, -5.97, -6.26], ["Cu", -18.04, 0.05, -8.72], ["Cu", -18.0, 0.09, -6.29], ["Cu", -15.06, -2.9, -6.21], ["Cu", -15.03, -2.9, -3.74], ["Cu", -12.19, -0.08, -8.62], ["Cu", -12.06, 0.06, -6.22], ["Cu", -8.94, 3.05, -11.22], ["Cu", -9.12, 3.07, -8.74], ["Cu", -11.98, -5.78, -3.8], ["Cu", -12.02, -6.1, -1.26], ["Cu", -9.0, -2.93, -6.33], ["Cu", -9.12, -2.99, -3.82], ["Cu", -6.04, 0.1, -8.68], ["Cu", -6.02, 0.03, -6.26], ["Cu", -5.99, -5.98, -3.78], ["Cu", -12.01, 6.05, -6.3], ["Cu", -3.0, -2.96, -6.3], ["Cu", -3.0, -2.96, -3.81], ["Cu", -5.98, 6.13, -8.89], ["Cu", -6.05, 5.88, -6.35], ["Cu", -15.04, 3.1, -6.26], ["Cu", -15.02, 3.13, -3.83], ["Cu", -14.99, -2.92, -1.34], ["Cu", -3.01, 3.0, -3.88], ["Cu", -11.99, 0.19, -3.73], ["Cu", -11.87, -0.14, -1.2], ["Cu", -8.84, 3.13, -6.28], ["Cu", -9.18, 3.03, -3.68], ["Cu", -12.02, -5.93, 1.28], ["Cu", -11.95, -6.04, 3.8], ["Cu", -8.93, -3.09, -1.18], ["Cu", -8.82, -2.67, 1.37], ["Cu", -5.97, -0.01, -3.83], ["Cu", -5.95, -0.03, -1.38], ["Cu", -9.0, 8.99, -6.39], ["Cu", -9.0, 8.97, -3.89], ["Cu", -14.92, 3.01, -1.41], ["Cu", -17.95, -5.96, -11.42], ["Cu", -12.04, 6.05, -3.78], ["Cu", -11.99, 6.0, -1.26], ["Cu", -11.98, -0.08, 1.32], ["Cu", -15.02, -8.95, -8.69], ["Cu", -8.93, 2.87, -1.13], ["Cu", -12.0, -5.85, -11.14], ["Cu", -6.04, 5.97, -3.8], ["Cu", -8.79, -2.86, -13.72], ["Cu", -11.82, -11.89, -8.5], ["Cu", -12.0, -11.94, -6.08], ["Cu", -9.14, -8.91, -11.33], ["Cu", -8.99, -8.8, -8.77], ["Cu", -2.99, 3.02, -1.38], ["Cu", -5.98, -6.02, -11.28], ["Cu", -9.19, 3.12, -16.3], ["Cu", -8.82, 2.9, -13.82]]}, "notes_on_the_results": {"doubts": ["A cell changed its shape by 4%, which a film's surroundings might not allow."]}, "run_times": ["relaxations with the learned potential PET-MAD, and not DFT, 5 runs (55 to 223 atoms): 16 to 106 s each on 4 vCPUs (AMD EPYC).", "PBEsol relaxation, in VASP, 5 runs (210 to 223 atoms): 965 to 7,362 s each on 32 vCPUs (AMD EPYC, Intel Xeon).", "r²SCAN single point with optical matrix elements, in VASP, 6 runs (210 to 223 atoms): 1,583 to 3,384 s each on 32 vCPUs (AMD EPYC, Intel Xeon).", "PBEsol single point with optical matrix elements, in VASP, 6 runs (210 to 223 atoms): 1,181 to 2,921 s each on 32 vCPUs (AMD EPYC, Intel Xeon).", "LDA single point with optical matrix elements, in VASP, 6 runs (210 to 223 atoms): 894 to 2,260 s each on 32 vCPUs (AMD EPYC, Intel Xeon)."]}